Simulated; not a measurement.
{"formula": "C30H32N6NiO4P2S4", "space_group": "P-1", "property": "band gap and magnetic moments under pressure", "method": {"name": "r²SCAN+rVV10, from cells of slightly less and more volume with the shape and atoms relaxed, at 0 K", "program": "dft", "known_error": "In our tests of r²SCAN on nine mostly stiff crystals without moments, the gap's dE/d ln V was on average 1.0 eV from the measured one and its dE/dP 7 meV per GPa, though a soft crystal's error per GPa can be many times that, and those tests say nothing of a magnet's slopes."}, "notes": ["The remaining notes are on the crystal's structure and ground state.", "Without a U, the gap in r²SCAN+rVV10 of a compound with moments on an open d shell can be several times too narrow.", "r²SCAN+rVV10 can choose the wrong magnetic order, or give one to a crystal that really has none."], "caution": "The crystal's structure or ground state is in some doubt; see the notes after the results.", "values": {"gap_slope_with_pressure_meV_per_GPa": null, "gap_slope_with_log_volume_eV": null, "least_direct_gap_slope_with_log_volume_eV": null, "log_moment_slope_with_log_volume": null, "hydrostatic_bulk_modulus_GPa": null}, "structure": {"cell": {"a": 6.817, "b": 10.503, "c": 12.785, "alpha": 67.28, "beta": 86.05, "gamma": 88.33}, "sites": [["N", "2i", 0.1093, 0.5778, 0.4051], ["N", "2i", 0.1652, 0.1665, 0.8782], ["N", "2i", 0.1987, 0.5058, 0.497], ["H", "2i", 0.0469, 0.5007, 0.8406], ["H", "2i", 0.0729, 0.7626, 0.2188], ["H", "2i", 0.1011, 0.9446, 0.4003], ["H", "2i", 0.0597, 0.2113, 0.4159], ["H", "2i", 0.0986, 0.3603, 0.0516], ["H", "2i", 0.148, 0.4447, 0.2529], ["H", "2i", 0.1965, 0.5507, 0.1076], ["H", "2i", 0.2881, 0.3018, 0.1484], ["H", "2i", 0.2986, 0.809, 0.619], ["H", "2i", 0.3218, 0.659, 0.5847], ["H", "2i", 0.3429, 0.6453, 0.7273], ["H", "2i", 0.3712, 0.7164, 0.191], ["H", "2i", 0.3861, 0.8578, 0.4299], ["H", "2i", 0.4212, 0.1112, 0.9621], ["H", "2i", 0.4565, 0.9831, 0.7491], ["H", "2i", 0.4789, 0.4319, 0.6289], ["Ni", "1a", 0, 0, 0], ["C", "2i", 0.0556, 0.0745, 0.5924], ["C", "2i", 0.0825, 0.2509, 0.7848], ["C", "2i", 0.0882, 0.429, 0.5905], ["C", "2i", 0.1065, 0.4657, 0.1669], ["C", "2i", 0.1369, 0.34, 0.1384], ["C", "2i", 0.1431, 0.1625, 0.4905], ["C", "2i", 0.1674, 0.0075, 0.6865], ["C", "2i", 0.1888, 0.3476, 0.6925], ["C", "2i", 0.346, 0.1863, 0.4809], ["C", "2i", 0.3584, 0.1801, 0.8849], ["C", "2i", 0.373, 0.7098, 0.6381], ["C", "2i", 0.3684, 0.0327, 0.6766], ["C", "2i", 0.3904, 0.3601, 0.6996], ["C", "2i", 0.4582, 0.1222, 0.5747], ["C", "2i", 0.4739, 0.2767, 0.7988], ["P", "2i", 0.0446, 0.8948, 0.8172], ["O", "2i", 0.0091, 0.2316, 0.2167], ["O", "2i", 0.4191, 0.2724, 0.3777], ["S", "2i", 0.2005, 0.0157, 0.1483], ["S", "2i", 0.2173, 0.8373, 0.9476]], "relaxed_in": "r²SCAN+rVV10", "starting_structure": "a measured one from the Crystallography Open Database"}, "ground_state": {"method": "r²SCAN+rVV10", "program": "dft", "energy_above_hull_meV_per_atom": 262, "band_gap_eV": 0.6, "magnetic_order": "ferromagnetic", "kind_of_order_is_decided_in_this_method": false}, "notes_on_the_results": {"notes": ["Under pressure the structure rearranges, with atoms moving by up to 0.13 Å, so the numbers that follow may be far off, and don't count as results. With 2% less and more volume (steps of 0.02 in ln V), and the shape and atoms relaxed, in the same magnetic order, the pressure changes by +0.20 and −0.18 GPa, which is a bulk modulus of 9.3 GPa. Each 1% of volume changes a by 0.55%, b by 0.37% and c by 0.21%, and the angles too. The r²SCAN+rVV10 gap changes by −9 meV when squeezed and by +12 meV when stretched, so dE/d ln V is 0.52 eV and dE/dP is −56.1 meV per GPa. The gap stays direct, so the least direct gap has nearly the same slope. The moments are too weak for a slope, at 0.029 μB per atom. From the squeezed cell to the stretched one, the integral of the spin density's size is 0.029, 0.029 and 0.029 μB per atom.", "The remaining notes are on the crystal's structure and ground state.", "The magnetic order is undecided, since the lowest states are too close to rank with confidence.", "The gap depends on the order: in r²SCAN+rVV10 and on the same k-points, another state, with opposed spins and no net moment, has a gap that is 0.05 eV wider."]}, "run_times": {"this_property": ["r²SCAN+rVV10 relaxation in a fixed cell, 11 runs (79 atoms, 54 k-points, spin-polarised): from 80 s (1 step) to 9.0 min (11 steps) on 16 vCPUs (Intel Xeon), summing to 52 min.", "r²SCAN+rVV10 single point with band energies, 3 runs (79 atoms, 54 k-points, bands at 47 k-points, spin-polarised): 82 s to 1.9 min each on 16 vCPUs (Intel Xeon), summing to 5.0 min.", "Together these used 15 vCPU-hours."]}}